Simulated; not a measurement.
{"material": "amorphous Ca₀.₇Al₀.₃O₀.₈₄N₀.₂₁ on GaN", "family": "amorphous insulators on GaN and silicon carbide", "design": {"channel": "GaN", "host": "Ca", "guest": "Al", "share": 0.3, "nitrogen": 0.2}, "what": "one cell of amorphous Ca₀.₇Al₀.₃O₀.₈₄N₀.₂₁", "formula": "Al17Ca40N11O49", "method": "Quenched from the melt with the learned potential PET-MAD, which also gave the vibrations, and relaxed with its cell in r²SCAN (our DFT code). The gap with vibrations is from one snapshot, so its difference from the gap at rest is noisy. A gap is at Γ. It passes over one filled level for every 20 anions, and up to as many empty ones that are spread over fewer than ten atoms. The optical permittivity is from r²SCAN in VASP.", "check_against_measurements": {"summary": "Barriers for holes were compared with 18 photoemission values from three groups, mostly of simple oxides on GaN. A change of insulator within one group's values was 0.63 eV off, against 1.03 eV for predicting no change, but among the metal oxides alone it was hardly better than predicting no change. Barriers for electrons failed the same check (1.6 eV off, no better than no change), and oxynitrides, the interface's own dipole and the other properties are unchecked.", "properties": {"barrier for holes": {"bar": "missed, with an error in a change of 0.63 eV, where 0.5 was allowed and predicting no change gives 1.03", "least_change_taken_as_resolved": "0.65 eV"}}, "failed": {"barrier for electrons": "an error in a change of 1.63 eV, against a bar of 0.50 and 1.60 for predicting no change"}}, "known_limit": "Against 12 measured cases on GaN and SiC, ten of this method's conduction edges were within about 0.8 eV, as often high as low. MgO's was about 3 eV too low, and that of an oxide of Al and Ti 1.5 eV too high. So a change in the barrier for electrons between insulators was no better than predicting none.", "caveats": ["By our own rule, a cell is partly crystallised if its cations' strongest Bragg peak is over half a perfect crystal's. Glassy ones have 0.15 to 0.4 of it, and some lie between.", "The hybrid's gaps of these glasses can miss those of real films by about 2 eV either way. Silica's is 9.9 eV against a measured 8.9 (Afanas'ev and Stesmans, 2000), and MgO's barriers on GaN are 2.3 eV for holes and 0.1 for electrons, against a measured 1.2 and 2.8 (Supardan and colleagues, 2019)."], "quench_ps": 13.8, "partly_crystallised": false, "gap_ev": {"r2scan": 2.176, "hse06": 2.938, "dielectric_dependent_pbe0": 4.031, "dielectric_dependent_pbe0_with_vibrations": 3.808}, "cations": {"Al": {"anions_around": 4.0, "median_bond_angstrom": 1.805}, "Ca": {"anions_around": 5.25, "median_bond_angstrom": 2.384}}, "largest_force_left_ev_angstrom": 0.018, "structure_from_learned_potential": {"lattice_angstrom": [[12.159, 0.0, 0.0], [0.0, 12.159, 0.0], [0.0, 0.0, 12.159]], "sites_fractional": [["O", 0.8925, 0.0836, 0.8055], ["O", 0.5942, 0.854, 0.4876], ["Ca", 0.6507, 0.3158, 0.502], ["O", 0.4215, 0.6294, 0.3652], ["Ca", 0.0412, 0.9672, 0.4003], ["Ca", 0.4377, 0.6019, 0.5526], ["Al", 0.8858, 0.9005, 0.5865], ["Ca", 0.2528, 0.4037, 0.7813], ["O", 0.3665, 0.995, 0.7048], ["Ca", 0.2503, 0.7344, 0.4395], ["O", 0.685, 0.2982, 0.9807], ["Ca", 0.6223, 0.129, 0.9737], ["Ca", 0.3673, 0.2285, 0.4685], ["O", 0.8379, 0.4392, 0.6931], ["Al", 0.1076, 0.4823, 0.9381], ["Ca", 0.1099, 0.6447, 0.7325], ["Al", 0.7596, 0.0141, 0.7906], ["O", 0.1454, 0.1893, 0.1762], ["O", 0.4531, 0.391, 0.4959], ["Al", 0.9977, 0.1799, 0.1764], ["O", 0.391, 0.182, 0.2415], ["Al", 0.8209, 0.3326, 0.0252], ["Ca", 0.8904, 0.9349, 0.0277], ["Ca", 0.5713, 0.1317, 0.2999], ["Ca", 0.5085, 0.7846, 0.3319], ["O", 0.6569, 0.4326, 0.3573], ["Al", 0.7406, 0.7662, 0.1619], ["Ca", 0.4769, 0.4581, 0.3218], ["O", 0.8867, 0.2613, 0.1398], ["O", 0.344, 0.2666, 0.6608], ["O", 0.6296, 0.6094, 0.5852], ["O", 0.0638, 0.4581, 0.7871], ["O", 0.0696, 0.7842, 0.4137], ["Al", 0.4015, 0.1127, 0.1076], ["O", 0.6319, 0.9526, 0.3081], ["O", 0.8934, 0.6402, 0.4791], ["N", 0.0362, 0.5732, 0.0383], ["O", 0.9722, 0.1142, 0.3021], ["O", 0.0007, 0.8093, 0.9291], ["Ca", 0.5177, 0.3731, 0.0039], ["Ca", 0.1947, 0.1274, 0.6481], ["Ca", 0.269, 0.053, 0.3073], ["Ca", 0.3152, 0.0586, 0.8848], ["Ca", 0.1758, 0.724, 0.9773], ["N", 0.8942, 0.6093, 0.8416], ["O", 0.3607, 0.7868, 0.588], ["Ca", 0.4655, 0.6206, 0.1086], ["O", 0.6515, 0.1108, 0.7894], ["Ca", 0.9091, 0.2006, 0.4513], ["O", 0.2526, 0.0854, 0.4781], ["Ca", 0.2767, 0.3169, 0.106], ["Al", 0.016, 0.7067, 0.5301], ["Ca", 0.8043, 0.0449, 0.2681], ["O", 0.2153, 0.5697, 0.8836], ["N", 0.7617, 0.9219, 0.6733], ["O", 0.1731, 0.3535, 0.9571], ["Ca", 0.0326, 0.5188, 0.3887], ["O", 0.5786, 0.329, 0.6838], ["Ca", 0.8176, 0.6185, 0.6562], ["Al", 0.917, 0.4625, 0.8183], ["N", 0.8337, 0.6875, 0.0716], ["Ca", 0.9158, 0.7529, 0.3128], ["O", 0.8307, 0.8795, 0.1896], ["Ca", 0.6979, 0.0509, 0.537], ["O", 0.0098, 0.0795, 0.0611], ["O", 0.152, 0.077, 0.8206], ["O", 0.2752, 0.0364, 0.0655], ["O", 0.9099, 0.5603, 0.2665], ["Ca", 0.0352, 0.2097, 0.8928], ["O", 0.4175, 0.4404, 0.1459], ["N", 0.1184, 0.5936, 0.5484], ["O", 0.9893, 0.0176, 0.5942], ["Ca", 0.0027, 0.4026, 0.6078], ["Al", 0.4444, 0.3767, 0.6426], ["O", 0.7431, 0.9323, 0.9114], ["O", 0.6815, 0.6932, 0.8035], ["Al", 0.946, 0.6752, 0.9651], ["O", 0.3401, 0.7297, 0.0451], ["O", 0.941, 0.3718, 0.4295], ["N", 0.897, 0.3412, 0.9003], ["O", 0.5398, 0.5558, 0.9486], ["Ca", 0.7247, 0.5884, 0.4215], ["Ca", 0.4963, 0.1472, 0.7005], ["Al", 0.9338, 0.1282, 0.6728], ["Ca", 0.727, 0.5771, 0.9579], ["Al", 0.3475, 0.8469, 0.722], ["Al", 0.7095, 0.8618, 0.3968], ["Al", 0.1411, 0.0508, 0.1164], ["O", 0.8126, 0.1833, 0.6115], ["O", 0.3504, 0.8815, 0.346], ["N", 0.5974, 0.7955, 0.1214], ["Ca", 0.5973, 0.5233, 0.7511], ["Al", 0.6035, 0.9415, 0.1624], ["O", 0.4684, 0.9922, 0.1498], ["N", 0.8409, 0.9192, 0.4387], ["Ca", 0.8378, 0.7942, 0.8051], ["N", 0.4107, 0.5008, 0.7174], ["N", 0.4328, 0.1932, 0.9872], ["Ca", 0.3863, 0.6352, 0.8583], ["Ca", 0.8143, 0.3798, 0.277], ["O", 0.1451, 0.9477, 0.2163], ["Al", 0.906, 0.5596, 0.1249], ["Ca", 0.3232, 0.87, 0.1574], ["O", 0.2265, 0.806, 0.7946], ["O", 0.8031, 0.4592, 0.0958], ["Ca", 0.41, 0.9562, 0.5114], ["Ca", 0.0723, 0.9145, 0.7765], ["O", 0.731, 0.1876, 0.3806], ["O", 0.6769, 0.0635, 0.132], ["Ca", 0.6045, 0.7899, 0.6591], ["Ca", 0.7539, 0.2772, 0.7733], ["Ca", 0.5948, 0.8093, 0.9244], ["O", 0.0369, 0.2292, 0.6633], ["O", 0.4635, 0.8003, 0.7957], ["O", 0.5192, 0.1278, 0.5058], ["O", 0.7166, 0.7376, 0.3138], ["N", 0.9686, 0.7862, 0.6512]]}, "structure_after_r2scan": {"lattice_angstrom": [[11.895, -0.202, 0.169], [-0.202, 12.231, -0.134], [0.169, -0.134, 12.243]], "sites_fractional": [["O", 0.8815, 0.0982, 0.8073], ["O", 0.5964, 0.8621, 0.4882], ["Ca", 0.6555, 0.3205, 0.503], ["O", 0.4161, 0.6172, 0.3672], ["Ca", 0.0551, 0.9825, 0.4172], ["Ca", 0.4331, 0.5923, 0.5516], ["Al", 0.8886, 0.9023, 0.5895], ["Ca", 0.2419, 0.3983, 0.7792], ["O", 0.3644, 0.9933, 0.7095], ["Ca", 0.2553, 0.7281, 0.438], ["O", 0.6837, 0.2822, 0.9896], ["Ca", 0.6183, 0.1127, 0.9834], ["Ca", 0.3608, 0.2154, 0.4616], ["O", 0.83, 0.4427, 0.6888], ["Al", 0.0968, 0.4907, 0.9361], ["Ca", 0.1066, 0.6497, 0.7335], ["Al", 0.7501, 0.014, 0.7911], ["O", 0.156, 0.1931, 0.1632], ["O", 0.4499, 0.3789, 0.494], ["Al", 0.0062, 0.1891, 0.1738], ["O", 0.3948, 0.1682, 0.2604], ["Al", 0.8191, 0.3341, 0.0245], ["Ca", 0.8732, 0.9467, 0.0309], ["Ca", 0.5751, 0.1309, 0.3153], ["Ca", 0.5176, 0.7678, 0.3384], ["O", 0.6535, 0.4262, 0.3536], ["Al", 0.7357, 0.7612, 0.1658], ["Ca", 0.4721, 0.4465, 0.3221], ["O", 0.9045, 0.2717, 0.1253], ["O", 0.3362, 0.2582, 0.6595], ["O", 0.6304, 0.6075, 0.5751], ["O", 0.0618, 0.4623, 0.7775], ["O", 0.0814, 0.7963, 0.4212], ["Al", 0.3991, 0.1194, 0.1187], ["O", 0.6444, 0.9616, 0.3084], ["O", 0.8964, 0.6535, 0.4739], ["N", 0.0274, 0.5822, 0.0397], ["O", 0.9799, 0.1427, 0.3059], ["O", 0.9938, 0.8163, 0.9329], ["Ca", 0.521, 0.3653, 0.0065], ["Ca", 0.1893, 0.123, 0.6494], ["Ca", 0.2805, 0.0188, 0.3074], ["Ca", 0.3057, 0.0601, 0.8949], ["Ca", 0.1787, 0.7325, 0.9785], ["N", 0.8994, 0.614, 0.8366], ["O", 0.3628, 0.7838, 0.5911], ["Ca", 0.4632, 0.6083, 0.1069], ["O", 0.64, 0.1074, 0.7956], ["Ca", 0.9133, 0.2161, 0.4573], ["O", 0.2459, 0.0637, 0.4775], ["Ca", 0.2709, 0.3227, 0.0882], ["Al", 0.0213, 0.7155, 0.5305], ["Ca", 0.8245, 0.0441, 0.2732], ["O", 0.209, 0.5774, 0.8822], ["N", 0.7603, 0.9226, 0.6737], ["O", 0.159, 0.3624, 0.9524], ["Ca", 0.0217, 0.5328, 0.3831], ["O", 0.5744, 0.3252, 0.6813], ["Ca", 0.8194, 0.6226, 0.6497], ["Al", 0.9133, 0.4672, 0.8087], ["N", 0.8153, 0.6813, 0.0644], ["Ca", 0.928, 0.77, 0.3141], ["O", 0.833, 0.8718, 0.1925], ["Ca", 0.6977, 0.0473, 0.539], ["O", 0.0104, 0.0752, 0.0703], ["O", 0.1448, 0.0888, 0.8264], ["O", 0.2817, 0.0163, 0.087], ["O", 0.8964, 0.572, 0.2654], ["Ca", 0.0242, 0.212, 0.9109], ["O", 0.4161, 0.4359, 0.1466], ["N", 0.115, 0.5974, 0.5447], ["O", 0.9954, 0.0173, 0.609], ["Ca", 0.0079, 0.4136, 0.601], ["Al", 0.4384, 0.3687, 0.6393], ["O", 0.7309, 0.9287, 0.9069], ["O", 0.6794, 0.6858, 0.7958], ["Al", 0.9403, 0.6807, 0.9655], ["O", 0.3533, 0.7239, 0.0319], ["O", 0.9252, 0.3887, 0.4302], ["N", 0.89, 0.3527, 0.8956], ["O", 0.5386, 0.5476, 0.946], ["Ca", 0.7359, 0.5838, 0.4083], ["Ca", 0.4905, 0.1458, 0.6994], ["Al", 0.9324, 0.1334, 0.6733], ["Ca", 0.7285, 0.5625, 0.9462], ["Al", 0.3479, 0.8464, 0.726], ["Al", 0.7146, 0.8667, 0.3957], ["Al", 0.1404, 0.0458, 0.1308], ["O", 0.8092, 0.1809, 0.6131], ["O", 0.3668, 0.8676, 0.3356], ["N", 0.5891, 0.801, 0.1326], ["Ca", 0.5995, 0.5168, 0.7378], ["Al", 0.6271, 0.9475, 0.1632], ["O", 0.5036, 0.0193, 0.1306], ["N", 0.8496, 0.9246, 0.4407], ["Ca", 0.8354, 0.7952, 0.8062], ["N", 0.4058, 0.4947, 0.7125], ["N", 0.4129, 0.1997, 0.9974], ["Ca", 0.3881, 0.6284, 0.8556], ["Ca", 0.8104, 0.3668, 0.2743], ["O", 0.1205, 0.9584, 0.2392], ["Al", 0.8924, 0.5642, 0.1249], ["Ca", 0.3878, 0.8627, 0.1393], ["O", 0.2217, 0.8126, 0.8008], ["O", 0.792, 0.4558, 0.0992], ["Ca", 0.4131, 0.9496, 0.5129], ["Ca", 0.0695, 0.9182, 0.7815], ["O", 0.7388, 0.1943, 0.3787], ["O", 0.7252, 0.0477, 0.1159], ["Ca", 0.6036, 0.7867, 0.6559], ["Ca", 0.7484, 0.2718, 0.7767], ["Ca", 0.5919, 0.793, 0.9267], ["O", 0.0368, 0.2349, 0.6387], ["O", 0.4634, 0.7986, 0.7962], ["O", 0.5171, 0.1217, 0.5049], ["O", 0.7135, 0.7389, 0.3168], ["N", 0.9682, 0.7897, 0.6529]]}, "run_times": ["r²SCAN and HSE06 on the channel's crystal in our DFT code (4 atoms): 11 s on 16 vCPUs (Intel Xeon).", "melt, quench and vibrations of the glass with PET-MAD, 6 runs (117 atoms): 1,423 to 1,613 s each on 4 vCPUs (AMD EPYC).", "r²SCAN relaxation of the glass in our DFT code, 6 runs (117 atoms): 205 to 832 s each on 16 vCPUs (AMD EPYC, Intel Xeon).", "levels of the glass in our DFT code, once with HSE06 and twice with dielectric-dependent PBE0, 6 runs (117 atoms): 397 to 1,168 s each on 16 vCPUs (Intel Xeon).", "melt and quench of the insulator on the channel with PET-MAD, 10 runs (299 atoms): 683 to 2,043 s each on 16 vCPUs (AMD EPYC).", "r²SCAN relaxation of the stack in our DFT code, 10 runs (389 atoms): 645 to 1,623 s each on 16 vCPUs (AMD EPYC, Intel Xeon)."]}